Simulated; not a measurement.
{"material": "PdZn on ZnO(0001)", "family": "contacts to zinc oxide and gallium oxide", "design": {"semiconductor": "ZnO", "face": "(0001)", "contact": "PdZn"}, "name": "PdZn on ZnO(0001)", "semiconductor": "ZnO", "semiconductor_face": "(0001)", "contact": "PdZn", "contact_structure": "relaxed from COD 1538775", "contact_space_group": "P4/mmm", "spin": "none, so any magnetic order is left out", "terminating_element": null, "segregated_element": null, "method": "Periodic cells of alternating semiconductor and contact, each with two interfaces and its own orientation of the contact, which takes the strain. The learned potential PET-MAD chose each cell's endings and arrangement. Our DFT code then relaxed all but the semiconductor's middle in r²SCAN (PAW, 480 eV). A barrier joins r²SCAN's Fermi level to the bulk's HSE06 band edges through the electrostatic potential in that middle, with spin–orbit coupling in the valence edge. It is the named face's, and the interface energy is the mean of that face's and the opposite one's. The interface energy is against the bulk semiconductor and the strained contact, whose strain energy is the learned potential's, at the chemical potentials given, which are in the middle of any range that is left free, and against the pure element for any added atoms. That with no reservoir has each cell at the potentials that favour it least, of those that the two crystals allow. A relaxation has settled once its forces are under 0.12 eV/Å and the next step promises under 0.03 eV, or once they are under 0.35 eV/Å and two steps have gained under 0.03 eV.", "check_against_measurements": {"summary": "This method failed its comparison with measurements on such contacts. Against published electron barriers of 28 contacts on ZnO and β-Ga₂O₃, it was 0.57 eV off (root mean square), and 0.28 eV too low on average. The difference between two contacts was 0.75 eV off, which is worse than the 0.25 eV of predicting none, as it makes barriers vary with the metal far more than measured ones do. Compounds and interface energies are unchecked. That comparison came before the search was made to favour stoichiometric faces, and a rerun of most of its cases was still worse than predicting none. The calculated gaps of ZnO and β-Ga₂O₃ are only 2.50 and 4.19 eV, against a measured 3.35 (as quoted in Allen's thesis, University of Canterbury, 2008) and 4.88 (as quoted by Mock et al., Physical Review B 96, 245205, 2017), so hole barriers are probably too low. So these values are this method's, and aren't known to be a real contact's.", "properties": {}}, "notes": ["on this polar face the barrier is rough, as the potential's slope in the semiconductor's middle is followed in a straight line to the face", "every interface is clean and at 0 K; the search lets the outer 3 to 4 Å of each crystal mix, which for a reactive metal can take up most or all of the contact, as that may be only 11 Å thick", "the search is short and can miss the lowest arrangement, and the barriers have no image lowering or band bending", "the k-mesh is shifted to leave out the zone's centre, so states at a band's very edge aren't sampled; a negative barrier means that the Fermi level lies in the band, and its size is rough", "VASP supplied the band edges' small steps from the k-mesh to the true extrema, and the spin–orbit shift", "in choosing the cells, any more or less O than a stoichiometric face has was priced at whichever end of the semiconductor's range of chemical potentials favours it least", "the search could add or remove outer atoms, so the element that meets the contact needn't be the one that usually ends this face"], "caution": "Some of these results are doubtful; see the notes after them.", "electron_barrier_eV": 0.5, "hole_barrier_eV": 2.0, "hse06_band_gap_eV": 2.5, "interface_energy_J_per_m2": 1.17, "interface_energy_with_no_reservoir_J_per_m2": 1.37, "values_are": "means over the cells", "cells_without_a_result": 0, "barrier_standard_error_eV": 0.31, "barrier_standard_error_is": "from these cells' scatter", "chemical_potentials_against_the_elements_eV": {"Zn": -0.6, "O": -2.67, "Pd": -0.6}, "cells": [{"contact_face": "(001)", "contact_strains_percent": [-1.7, -2.7], "area_angstrom2": 63.6, "formula": "O63Pd32Zn94", "electron_barrier_eV": 0.79, "hole_barrier_eV": 1.71, "interface_energy_J_per_m2": 1.04, "rough_electron_barrier_at_the_opposite_face_eV": -0.43, "k_mesh": [6, 2, 1], "largest_force_eV_per_angstrom": 0.043, "relaxation_settled": true, "thickest_mixed_layer_angstrom": 0.0, "contact_atoms": 63, "contact_atoms_over_3.6_angstrom_from_the_semiconductors": 48, "structure_from_the_learned_potential": {"lattice_angstrom": [[0.0, 5.61, 0.0], [-11.336, -2.805, 0.0], [1.402, -0.957, 37.63]], "species": ["Pd", "Pd", "Pd", "Pd", "Pd", "Pd", "Pd", "Pd", "Zn", "Zn", "Zn", "Zn", "Zn", "Zn", "Zn", "O", "O", "O", "O", "O", "O", "O", "Zn", "Zn", "Zn", "Zn", "Zn", "Zn", "Zn", "O", "O", "O", "O", "O", "O", "O", "Zn", "Zn", "Zn", "Zn", "Zn", "Zn", "Zn", "O", "O", "O", "O", "O", "O", "O", "Zn", "Zn", "Zn", "Zn", "Zn", "Zn", "Zn", "O", "O", "O", "O", "O", "O", "O", "Zn", "Zn", "Zn", "Zn", "Zn", "Zn", "Zn", "O", "O", "O", "O", "O", "O", "O", "Zn", "Zn", "Zn", "Zn", "Zn", "Zn", "Zn", "O", "O", "O", "O", "O", "O", "O", "Zn", "Zn", "Zn", "Zn", "Zn", "Zn", "Zn", "O", "O", "O", "O", "O", "O", "O", "Zn", "Zn", "Zn", "Zn", "Zn", "Zn", "Zn", "O", "O", "O", "O", "O", "O", "O", "Zn", "Zn", "Zn", "Zn", "Zn", "Zn", "Zn", "O", "O", "O", "O", "O", "O", "O", "Zn", "Zn", "Zn", "Zn", "Zn", "Zn", "Zn", "Pd", "Pd", "Pd", "Pd", "Pd", "Pd", "Pd", "Pd", "Zn", "Zn", "Zn", "Zn", "Zn", "Zn", "Zn", "Zn", "Pd", "Pd", "Pd", "Pd", "Pd", "Pd", "Pd", "Pd", "Zn", "Zn", "Zn", "Zn", "Zn", "Zn", "Zn", "Zn", "Pd", "Pd", "Pd", "Pd", "Pd", "Pd", "Pd", "Pd", "Zn", "Zn", "Zn", "Zn", "Zn", "Zn", "Zn", "Zn"], "cartesian_positions_angstrom": [[-3.023, 1.467, -14.428], [-0.208, 1.467, -14.428], [-0.213, 4.247, -14.416], [-3.02, 4.246, -14.418], [-5.854, -1.343, -14.292], [-8.713, -1.35, -14.293], [-5.856, 1.455, -14.292], [-8.715, 1.462, -14.291], [-1.617, 2.833, -12.752], [-10.122, 0.057, -12.697], [-4.445, 2.862, -12.698], [-7.17, 0.061, -12.637], [-7.398, 2.866, -12.638], [-4.101, 0.063, -12.653], [-10.464, 2.869, -12.653], [-11.243, 2.809, -10.826], [-3.326, 0.004, -10.825], [-1.618, 2.814, -10.803], [-8.026, 2.793, -10.76], [-6.545, -0.011, -10.759], [-9.742, -0.006, -10.765], [-4.829, 2.798, -10.767], [-1.617, 4.73, -10.258], [-0.027, 1.85, -10.112], [-3.21, 1.85, -10.111], [-4.915, -0.956, -10.088], [-9.656, 1.849, -10.088], [-6.42, 1.837, -10.07], [-8.152, -0.968, -10.07], [-1.617, 4.695, -8.268], [-3.227, 1.872, -8.165], [-0.008, 1.872, -8.166], [-4.864, -0.937, -8.147], [-9.707, 1.868, -8.147], [-6.464, 1.864, -8.129], [-8.107, -0.941, -8.13], [-1.618, 2.844, -7.536], [-3.221, -0.006, -7.528], [-0.015, 5.604, -7.528], [-4.84, 2.801, -7.489], [-9.732, -0.004, -7.489], [-8.089, 2.796, -7.481], [-6.482, -0.009, -7.482], [-9.723, 0.001, -5.533], [-6.476, -0.001, -5.527], [-8.098, 2.804, -5.527], [-3.232, 0.001, -5.564], [-4.851, 2.806, -5.533], [-0.007, 0.001, -5.564], [-1.619, 2.815, -5.57], [-0.011, 1.867, -4.899], [-8.102, -0.934, -4.89], [-9.726, 1.873, -4.894], [-4.849, -0.932, -4.894], [-6.473, 1.871, -4.89], [-1.62, 4.675, -4.894], [-3.228, 1.867, -4.899], [0.0, 1.87, -2.929], [-8.097, -0.935, -2.929], [-9.716, 1.87, -2.929], [-4.858, -0.935, -2.929], [-6.478, 1.87, -2.929], [-1.619, 4.675, -2.929], [-3.239, 1.87, -2.929], [-9.716, 0.0, -2.296], [-6.478, 0.0, -2.296], [-8.097, 2.805, -2.296], [-3.239, 0.0, -2.296], [-4.858, 2.805, -2.296], [0.0, 0.0, -2.296], [-1.619, 2.805, -2.296], [-9.716, 0.0, -0.316], [-6.478, 0.0, -0.316], [-8.097, 2.805, -0.316], [-3.239, 0.0, -0.316], [-4.858, 2.805, -0.316], [0.0, 0.0, -0.316], [-1.619, 2.805, -0.316], [0.0, 1.87, 0.316], [-8.097, -0.935, 0.316], [-9.716, 1.87, 0.316], [-4.858, -0.935, 0.316], [-6.478, 1.87, 0.316], [-1.619, 4.675, 0.316], [-3.239, 1.87, 0.316], [0.0, 1.87, 2.296], [-8.097, -0.935, 2.296], [-9.716, 1.87, 2.296], [-4.858, -0.935, 2.296], [-6.478, 1.87, 2.296], [-1.619, 4.675, 2.296], [-3.239, 1.87, 2.296], [-9.716, 0.0, 2.929], [-6.478, 0.0, 2.929], [-8.097, 2.805, 2.929], [-3.239, 0.0, 2.929], [-4.858, 2.805, 2.929], [0.0, 0.0, 2.929], [-1.619, 2.805, 2.929], [-9.716, 0.001, 4.907], [-6.478, -0.002, 4.909], [-8.098, 2.804, 4.909], [-3.24, -0.004, 4.91], [-4.86, 2.806, 4.907], [-0.0, -0.004, 4.91], [-1.62, 2.806, 4.906], [-0.001, 1.868, 5.521], [-8.099, -0.937, 5.53], [-9.716, 1.867, 5.537], [-4.86, -0.938, 5.537], [-6.478, 1.868, 5.529], [-1.62, 4.672, 5.539], [-3.24, 1.869, 5.521], [-3.237, 1.869, 7.501], [-0.003, 1.869, 7.502], [-6.471, 1.867, 7.512], [-8.104, -0.939, 7.513], [-4.865, -0.94, 7.524], [-9.71, 1.865, 7.524], [-1.619, 4.67, 7.526], [-11.331, -2.798, 8.119], [-3.245, 0.007, 8.118], [-6.491, -0.001, 8.127], [-8.086, 2.803, 8.129], [-9.727, -0.01, 8.132], [-4.85, 2.794, 8.133], [-1.621, 2.791, 8.132], [-11.326, -2.798, 10.105], [-3.25, 0.008, 10.104], [-6.508, -0.007, 10.114], [-8.069, 2.797, 10.117], [-9.746, -0.023, 10.119], [-4.833, 2.782, 10.12], [-1.622, 2.778, 10.117], [-1.62, 4.672, 10.706], [-4.886, -0.94, 10.74], [-9.691, 1.864, 10.746], [-8.146, -0.947, 10.834], [-6.432, 1.856, 10.842], [-0.032, 1.853, 10.911], [-3.214, 1.852, 10.913], [-1.632, 0.531, 12.935], [-1.632, 3.303, 12.959], [-4.488, 0.524, 12.95], [-10.149, 0.501, 12.969], [-4.454, 3.306, 12.964], [-10.117, -2.283, 12.954], [-7.282, 3.311, 12.974], [-7.326, 0.507, 12.976], [-3.046, 4.72, 14.575], [-0.22, 4.72, 14.581], [-5.881, -0.896, 14.595], [-8.724, 1.909, 14.602], [-0.219, 1.904, 14.616], [-3.046, 1.904, 14.61], [-8.724, -0.9, 14.616], [-5.881, 1.906, 14.612], [-4.464, 0.498, 16.349], [-7.298, 0.5, 16.352], [-10.136, 0.503, 16.36], [-1.634, 3.309, 16.354], [-4.464, 3.308, 16.349], [-7.299, 3.306, 16.352], [-10.137, -2.306, 16.36], [-1.635, 0.498, 16.355], [-3.058, 4.709, 18.079], [-5.881, -0.901, 18.076], [-8.708, -0.901, 18.078], [-0.219, 1.904, 18.081], [-3.058, 1.905, 18.077], [-5.88, 1.904, 18.074], [-8.707, 1.904, 18.077], [-0.218, 4.708, 18.083], [-4.476, 0.499, 19.826], [-7.287, 0.501, 19.824], [-10.122, 0.501, 19.808], [-1.644, 3.306, 19.811], [-4.477, 3.306, 19.827], [-7.288, 3.303, 19.825], [-10.122, -2.308, 19.809], [-1.643, 0.498, 19.812], [-3.071, 4.706, 21.546], [-5.89, -0.9, 21.584], [-8.694, -0.9, 21.538], [-0.213, 1.904, 21.488], [-3.07, 1.905, 21.54], [-5.875, 1.905, 21.584], [-8.694, 1.901, 21.545], [-0.213, 4.705, 21.524]]}, "structure_relaxed_in_r2scan": {"lattice_angstrom": [[0.0, 5.61, 0.0], [-11.336, -2.805, 0.0], [1.398, -0.951, 37.588]], "species": ["Pd", "Pd", "Pd", "Pd", "Pd", "Pd", "Pd", "Pd", "Zn", "Zn", "Zn", "Zn", "Zn", "Zn", "Zn", "O", "O", "O", "O", "O", "O", "O", "Zn", "Zn", "Zn", "Zn", "Zn", "Zn", "Zn", "O", "O", "O", "O", "O", "O", "O", "Zn", "Zn", "Zn", "Zn", "Zn", "Zn", "Zn", "O", "O", "O", "O", "O", "O", "O", "Zn", "Zn", "Zn", "Zn", "Zn", "Zn", "Zn", "O", "O", "O", "O", "O", "O", "O", "Zn", "Zn", "Zn", "Zn", "Zn", "Zn", "Zn", "O", "O", "O", "O", "O", "O", "O", "Zn", "Zn", "Zn", "Zn", "Zn", "Zn", "Zn", "O", "O", "O", "O", "O", "O", "O", "Zn", "Zn", "Zn", "Zn", "Zn", "Zn", "Zn", "O", "O", "O", "O", "O", "O", "O", "Zn", "Zn", "Zn", "Zn", "Zn", "Zn", "Zn", "O", "O", "O", "O", "O", "O", "O", "Zn", "Zn", "Zn", "Zn", "Zn", "Zn", "Zn", "O", "O", "O", "O", "O", "O", "O", "Zn", "Zn", "Zn", "Zn", "Zn", "Zn", "Zn", "Pd", "Pd", "Pd", "Pd", "Pd", "Pd", "Pd", "Pd", "Zn", "Zn", "Zn", "Zn", "Zn", "Zn", "Zn", "Zn", "Pd", "Pd", "Pd", "Pd", "Pd", "Pd", "Pd", "Pd", "Zn", "Zn", "Zn", "Zn", "Zn", "Zn", "Zn", "Zn", "Pd", "Pd", "Pd", "Pd", "Pd", "Pd", "Pd", "Pd", "Zn", "Zn", "Zn", "Zn", "Zn", "Zn", "Zn", "Zn"], "cartesian_positions_angstrom": [[-3.022, 1.47, -14.43], [-0.208, 1.468, -14.43], [-0.212, 4.237, -14.419], [-3.018, 4.238, -14.418], [-5.846, -1.347, -14.284], [-8.719, -1.353, -14.286], [-5.848, 1.454, -14.284], [-8.72, 1.457, -14.283], [-1.615, 2.826, -12.754], [-10.117, 0.051, -12.695], [-4.45, 2.859, -12.693], [-7.158, 0.055, -12.643], [-7.41, 2.862, -12.641], [-4.074, 0.058, -12.664], [-10.493, 2.863, -12.663], [-11.239, 2.813, -10.803], [-3.332, 0.01, -10.803], [-1.618, 2.816, -10.79], [-8.014, 2.802, -10.731], [-6.557, -0.002, -10.733], [-9.753, 0.001, -10.737], [-4.818, 2.806, -10.736], [-1.618, 4.734, -10.277], [-0.029, 1.855, -10.11], [-3.206, 1.856, -10.109], [-4.925, -0.948, -10.093], [-9.647, 1.856, -10.092], [-6.412, 1.844, -10.072], [-8.16, -0.961, -10.073], [-1.618, 4.694, -8.26], [-3.225, 1.873, -8.148], [-0.01, 1.873, -8.149], [-4.866, -0.935, -8.135], [-9.705, 1.87, -8.135], [-6.46, 1.865, -8.114], [-8.111, -0.939, -8.115], [-1.618, 2.848, -7.539], [-3.22, -0.006, -7.536], [-0.015, 5.603, -7.536], [-4.838, 2.804, -7.493], [-9.733, -0.001, -7.493], [-8.087, 2.798, -7.487], [-6.485, -0.007, -7.487], [-9.723, 0.001, -5.527], [-6.477, -0.002, -5.522], [-8.097, 2.803, -5.522], [-3.232, -0.0, -5.559], [-4.85, 2.806, -5.527], [-0.006, -0.0, -5.559], [-1.619, 2.816, -5.561], [-0.011, 1.867, -4.907], [-8.101, -0.933, -4.897], [-9.725, 1.874, -4.901], [-4.849, -0.931, -4.901], [-6.472, 1.872, -4.897], [-1.619, 4.676, -4.901], [-3.227, 1.867, -4.907], [0.0, 1.87, -2.929], [-8.097, -0.935, -2.929], [-9.716, 1.87, -2.929], [-4.858, -0.935, -2.929], [-6.478, 1.87, -2.929], [-1.619, 4.675, -2.929], [-3.239, 1.87, -2.929], [-9.716, 0.0, -2.296], [-6.478, 0.0, -2.296], [-8.097, 2.805, -2.296], [-3.239, 0.0, -2.296], [-4.858, 2.805, -2.296], [0.0, 0.0, -2.296], [-1.619, 2.805, -2.296], [-9.716, 0.0, -0.316], [-6.478, 0.0, -0.316], [-8.097, 2.805, -0.316], [-3.239, 0.0, -0.316], [-4.858, 2.805, -0.316], [0.0, 0.0, -0.316], [-1.619, 2.805, -0.316], [0.0, 1.87, 0.316], [-8.097, -0.935, 0.316], [-9.716, 1.87, 0.316], [-4.858, -0.935, 0.316], [-6.478, 1.87, 0.316], [-1.619, 4.675, 0.316], [-3.239, 1.87, 0.316], [0.0, 1.87, 2.296], [-8.097, -0.935, 2.296], [-9.716, 1.87, 2.296], [-4.858, -0.935, 2.296], [-6.478, 1.87, 2.296], [-1.619, 4.675, 2.296], [-3.239, 1.87, 2.296], [-9.716, 0.0, 2.929], [-6.478, 0.0, 2.929], [-8.097, 2.805, 2.929], [-3.239, 0.0, 2.929], [-4.858, 2.805, 2.929], [0.0, 0.0, 2.929], [-1.619, 2.805, 2.929], [-9.715, 0.002, 4.898], [-6.478, -0.0, 4.901], [-8.097, 2.805, 4.901], [-3.24, -0.003, 4.902], [-4.86, 2.807, 4.898], [0.001, -0.003, 4.902], [-1.62, 2.808, 4.896], [-0.0, 1.871, 5.529], [-8.099, -0.935, 5.54], [-9.714, 1.869, 5.546], [-4.861, -0.936, 5.547], [-6.477, 1.87, 5.539], [-1.619, 4.674, 5.546], [-3.239, 1.872, 5.529], [-3.236, 1.876, 7.494], [-0.004, 1.875, 7.494], [-6.468, 1.871, 7.507], [-8.107, -0.934, 7.508], [-4.868, -0.937, 7.518], [-9.707, 1.868, 7.518], [-1.618, 4.673, 7.518], [-11.328, -2.792, 8.139], [-3.245, 0.013, 8.135], [-6.493, 0.004, 8.153], [-8.082, 2.808, 8.154], [-9.728, -0.006, 8.159], [-4.847, 2.798, 8.159], [-1.62, 2.795, 8.156], [-11.322, -2.794, 10.104], [-3.249, 0.012, 10.1], [-6.508, -0.003, 10.122], [-8.063, 2.8, 10.122], [-9.746, -0.017, 10.128], [-4.827, 2.786, 10.129], [-1.619, 2.785, 10.124], [-1.618, 4.683, 10.724], [-4.882, -0.932, 10.759], [-9.688, 1.871, 10.771], [-8.149, -0.945, 10.864], [-6.424, 1.86, 10.876], [-0.032, 1.853, 10.945], [-3.206, 1.851, 10.948], [-1.636, 0.539, 12.933], [-1.636, 3.302, 12.962], [-4.491, 0.528, 12.95], [-10.148, 0.494, 12.974], [-4.46, 3.303, 12.969], [-10.117, -2.285, 12.957], [-7.285, 3.305, 12.979], [-7.328, 0.504, 12.98], [-3.046, 4.721, 14.574], [-0.222, 4.719, 14.584], [-5.881, -0.899, 14.596], [-8.73, 1.904, 14.608], [-0.221, 1.9, 14.622], [-3.049, 1.903, 14.617], [-8.725, -0.906, 14.622], [-5.886, 1.902, 14.616], [-4.469, 0.499, 16.347], [-7.3, 0.5, 16.351], [-10.138, 0.502, 16.362], [-1.635, 3.31, 16.352], [-4.467, 3.311, 16.342], [-7.3, 3.305, 16.349], [-10.14, -2.305, 16.363], [-1.638, 0.5, 16.359], [-3.066, 4.705, 18.07], [-5.886, -0.903, 18.07], [-8.705, -0.9, 18.074], [-0.222, 1.906, 18.073], [-3.066, 1.905, 18.07], [-5.879, 1.907, 18.067], [-8.704, 1.907, 18.069], [-0.221, 4.708, 18.075], [-4.484, 0.497, 19.815], [-7.285, 0.509, 19.814], [-10.121, 0.506, 19.79], [-1.649, 3.306, 19.793], [-4.483, 3.307, 19.821], [-7.287, 3.307, 19.819], [-10.123, -2.303, 19.791], [-1.65, 0.498, 19.792], [-3.07, 4.707, 21.519], [-5.89, -0.899, 21.564], [-8.69, -0.898, 21.5], [-0.217, 1.906, 21.447], [-3.081, 1.906, 21.502], [-5.88, 1.906, 21.564], [-8.701, 1.902, 21.517], [-0.217, 4.705, 21.5]]}}, {"contact_face": "(001)", "contact_strains_percent": [-2.7, -6.4], "area_angstrom2": 45.4, "formula": "O45Pd24Zn68", "electron_barrier_eV": 0.82, "hole_barrier_eV": 1.68, "interface_energy_J_per_m2": 1.1, "rough_electron_barrier_at_the_opposite_face_eV": -0.28, "k_mesh": [6, 4, 1], "largest_force_eV_per_angstrom": 0.042, "relaxation_settled": true, "thickest_mixed_layer_angstrom": 0.0, "contact_atoms": 47, "contact_atoms_over_3.6_angstrom_from_the_semiconductors": 36, "structure_from_the_learned_potential": {"lattice_angstrom": [[0.0, 5.61, 0.0], [-8.097, -2.805, 0.0], [2.207, -0.955, 38.059]], "species": ["Pd", "Pd", "Pd", "Pd", "Pd", "Pd", "Zn", "Zn", "Zn", "Zn", "Zn", "O", "O", "O", "O", "O", "Zn", "Zn", "Zn", "Zn", "Zn", "O", "O", "O", "O", "O", "Zn", "Zn", "Zn", "Zn", "Zn", "O", "O", "O", "O", "O", "Zn", "Zn", "Zn", "Zn", "Zn", "O", "O", "O", "O", "O", "Zn", "Zn", "Zn", "Zn", "Zn", "O", "O", "O", "O", "O", "Zn", "Zn", "Zn", "Zn", "Zn", "O", "O", "O", "O", "O", "Zn", "Zn", "Zn", "Zn", "Zn", "O", "O", "O", "O", "O", "Zn", "Zn", "Zn", "Zn", "Zn", "O", "O", "O", "O", "O", "Zn", "Zn", "Zn", "Zn", "Zn", "O", "O", "O", "O", "O", "Zn", "Zn", "Zn", "Zn", "Zn", "Pd", "Pd", "Pd", "Pd", "Pd", "Pd", "Zn", "Zn", "Zn", "Zn", "Zn", "Zn", "Pd", "Pd", "Pd", "Pd", "Pd", "Pd", "Zn", "Zn", "Zn", "Zn", "Zn", "Zn", "Pd", "Pd", "Pd", "Pd", "Pd", "Pd", "Zn", "Zn", "Zn", "Zn", "Zn", "Zn"], "cartesian_positions_angstrom": [[-5.133, -1.349, -14.459], [-7.818, -1.349, -14.459], [-7.816, 1.424, -14.452], [-5.135, 1.424, -14.45], [-2.428, 1.444, -14.346], [-2.426, 4.249, -14.346], [-6.476, 0.018, -12.732], [-3.713, 0.044, -12.681], [-1.14, 2.848, -12.682], [-0.739, 0.047, -12.662], [-4.112, 2.853, -12.663], [-4.788, 2.804, -10.808], [-0.067, -0.001, -10.806], [-6.477, 0.002, -10.782], [-3.273, -0.008, -10.763], [-1.583, 2.796, -10.764], [-6.476, 1.911, -10.221], [-8.07, -0.961, -10.092], [-4.884, -0.961, -10.093], [-1.66, 4.651, -10.083], [-3.196, 1.846, -10.083], [-6.476, 1.884, -8.24], [-8.088, -0.935, -8.15], [-4.863, -0.935, -8.151], [-1.623, 4.671, -8.143], [-3.232, 1.866, -8.142], [-6.476, 0.031, -7.52], [-8.082, 2.796, -7.514], [-4.87, 2.796, -7.514], [-1.612, 2.799, -7.487], [-3.244, -0.006, -7.488], [-6.478, 0.008, -5.557], [-3.241, 0.0, -5.532], [-4.862, 2.805, -5.553], [0.004, -0.0, -5.553], [-1.617, 2.805, -5.532], [0.006, 1.868, -4.896], [-4.865, -0.936, -4.896], [-6.478, 1.87, -4.891], [-1.616, 4.678, -4.893], [-3.243, 1.873, -4.893], [0.0, 1.87, -2.929], [-4.858, -0.935, -2.929], [-6.478, 1.87, -2.929], [-1.619, 4.675, -2.929], [-3.239, 1.87, -2.929], [-6.478, 0.0, -2.296], [-3.239, 0.0, -2.296], [-4.858, 2.805, -2.296], [0.0, 0.0, -2.296], [-1.619, 2.805, -2.296], [-6.478, 0.0, -0.316], [-3.239, 0.0, -0.316], [-4.858, 2.805, -0.316], [0.0, 0.0, -0.316], [-1.619, 2.805, -0.316], [0.0, 1.87, 0.316], [-4.858, -0.935, 0.316], [-6.478, 1.87, 0.316], [-1.619, 4.675, 0.316], [-3.239, 1.87, 0.316], [0.0, 1.87, 2.296], [-4.858, -0.935, 2.296], [-6.478, 1.87, 2.296], [-1.619, 4.675, 2.296], [-3.239, 1.87, 2.296], [-6.478, 0.0, 2.929], [-3.239, 0.0, 2.929], [-4.858, 2.805, 2.929], [0.0, 0.0, 2.929], [-1.619, 2.805, 2.929], [-6.478, -0.002, 4.909], [-3.24, 0.001, 4.907], [-4.857, 2.803, 4.909], [0.001, 0.001, 4.907], [-1.619, 2.801, 4.91], [0.0, 1.868, 5.539], [-4.858, -0.937, 5.529], [-6.478, 1.868, 5.527], [-1.62, 4.673, 5.52], [-3.239, 1.868, 5.538], [-1.618, 4.673, 7.501], [-6.481, 1.867, 7.509], [-4.852, -0.938, 7.512], [-3.241, 1.866, 7.524], [-8.093, -0.938, 7.525], [-1.62, 2.811, 8.123], [-6.467, 0.001, 8.128], [-4.869, 2.803, 8.129], [-0.005, 5.599, 8.128], [-3.231, -0.01, 8.129], [-1.621, 2.809, 10.109], [-6.451, -0.005, 10.115], [-4.885, 2.795, 10.115], [-3.217, -0.021, 10.116], [-0.015, 5.588, 10.115], [-8.081, -0.938, 10.734], [-3.259, 1.865, 10.743], [-4.818, -0.95, 10.833], [-6.518, 1.855, 10.855], [-1.614, 4.657, 10.91], [-0.225, 0.488, 12.976], [-0.218, 3.326, 12.961], [-2.918, 0.488, 12.976], [-2.931, 3.322, 12.966], [-5.612, 0.492, 12.985], [-5.63, 3.295, 12.988], [-1.572, 1.9, 14.659], [-6.977, -0.909, 14.675], [-4.266, 1.894, 14.679], [-1.572, 4.702, 14.699], [-6.971, 1.894, 14.699], [-4.271, -0.91, 14.697], [-2.92, 0.491, 16.494], [-5.62, 0.487, 16.492], [-0.223, 3.29, 16.489], [-2.919, 3.29, 16.489], [-5.618, 3.293, 16.492], [-0.222, 0.492, 16.493], [-1.571, 4.696, 18.276], [-4.269, -0.915, 18.281], [-6.968, -0.914, 18.277], [-1.57, 1.892, 18.277], [-4.27, 1.892, 18.281], [-6.971, 1.891, 18.274], [-2.914, 0.489, 20.074], [-5.623, 0.489, 20.073], [-0.221, 3.292, 20.075], [-2.915, 3.289, 20.075], [-5.623, 3.289, 20.075], [-0.22, 0.487, 20.076], [-1.552, 4.696, 21.864], [-4.268, -0.913, 21.82], [-6.985, -0.913, 21.863], [-1.556, 1.89, 21.876], [-4.268, 1.888, 21.861], [-6.981, 1.889, 21.876]]}, "structure_relaxed_in_r2scan": {"lattice_angstrom": [[0.0, 5.61, 0.0], [-8.097, -2.805, 0.0], [2.207, -0.951, 38.018]], "species": ["Pd", "Pd", "Pd", "Pd", "Pd", "Pd", "Zn", "Zn", "Zn", "Zn", "Zn", "O", "O", "O", "O", "O", "Zn", "Zn", "Zn", "Zn", "Zn", "O", "O", "O", "O", "O", "Zn", "Zn", "Zn", "Zn", "Zn", "O", "O", "O", "O", "O", "Zn", "Zn", "Zn", "Zn", "Zn", "O", "O", "O", "O", "O", "Zn", "Zn", "Zn", "Zn", "Zn", "O", "O", "O", "O", "O", "Zn", "Zn", "Zn", "Zn", "Zn", "O", "O", "O", "O", "O", "Zn", "Zn", "Zn", "Zn", "Zn", "O", "O", "O", "O", "O", "Zn", "Zn", "Zn", "Zn", "Zn", "O", "O", "O", "O", "O", "Zn", "Zn", "Zn", "Zn", "Zn", "O", "O", "O", "O", "O", "Zn", "Zn", "Zn", "Zn", "Zn", "Pd", "Pd", "Pd", "Pd", "Pd", "Pd", "Zn", "Zn", "Zn", "Zn", "Zn", "Zn", "Pd", "Pd", "Pd", "Pd", "Pd", "Pd", "Zn", "Zn", "Zn", "Zn", "Zn", "Zn", "Pd", "Pd", "Pd", "Pd", "Pd", "Pd", "Zn", "Zn", "Zn", "Zn", "Zn", "Zn"], "cartesian_positions_angstrom": [[-5.135, -1.353, -14.456], [-7.821, -1.346, -14.457], [-7.817, 1.419, -14.441], [-5.138, 1.412, -14.44], [-2.43, 1.44, -14.327], [-2.428, 4.245, -14.331], [-6.478, 0.004, -12.735], [-3.717, 0.036, -12.681], [-1.14, 2.846, -12.683], [-0.724, 0.047, -12.669], [-4.134, 2.849, -12.671], [-4.777, 2.809, -10.789], [-0.076, 0.005, -10.789], [-6.476, 0.001, -10.769], [-3.28, -0.003, -10.74], [-1.574, 2.802, -10.741], [-6.476, 1.915, -10.256], [-8.068, -0.955, -10.09], [-4.884, -0.956, -10.09], [-1.665, 4.656, -10.086], [-3.189, 1.851, -10.086], [-6.476, 1.885, -8.243], [-8.088, -0.935, -8.134], [-4.864, -0.936, -8.134], [-1.625, 4.672, -8.129], [-3.229, 1.867, -8.129], [-6.476, 0.036, -7.528], [-8.079, 2.794, -7.524], [-4.872, 2.794, -7.524], [-1.611, 2.801, -7.491], [-3.244, -0.004, -7.491], [-6.477, 0.008, -5.553], [-3.241, -0.0, -5.525], [-4.863, 2.803, -5.55], [0.005, -0.002, -5.55], [-1.617, 2.804, -5.525], [0.008, 1.868, -4.905], [-4.865, -0.937, -4.905], [-6.477, 1.871, -4.898], [-1.614, 4.678, -4.901], [-3.243, 1.874, -4.901], [0.0, 1.87, -2.929], [-4.858, -0.935, -2.929], [-6.478, 1.87, -2.929], [-1.619, 4.675, -2.929], [-3.239, 1.87, -2.929], [-6.478, 0.0, -2.296], [-3.239, 0.0, -2.296], [-4.858, 2.805, -2.296], [0.0, 0.0, -2.296], [-1.619, 2.805, -2.296], [-6.478, 0.0, -0.316], [-3.239, 0.0, -0.316], [-4.858, 2.805, -0.316], [0.0, 0.0, -0.316], [-1.619, 2.805, -0.316], [0.0, 1.87, 0.316], [-4.858, -0.935, 0.316], [-6.478, 1.87, 0.316], [-1.619, 4.675, 0.316], [-3.239, 1.87, 0.316], [0.0, 1.87, 2.296], [-4.858, -0.935, 2.296], [-6.478, 1.87, 2.296], [-1.619, 4.675, 2.296], [-3.239, 1.87, 2.296], [-6.478, 0.0, 2.929], [-3.239, 0.0, 2.929], [-4.858, 2.805, 2.929], [0.0, 0.0, 2.929], [-1.619, 2.805, 2.929], [-6.479, -0.002, 4.9], [-3.241, 0.001, 4.898], [-4.857, 2.803, 4.9], [0.001, 0.002, 4.898], [-1.62, 2.8, 4.902], [0.001, 1.869, 5.548], [-4.858, -0.936, 5.539], [-6.478, 1.869, 5.536], [-1.62, 4.675, 5.528], [-3.241, 1.868, 5.547], [-1.62, 4.676, 7.495], [-6.484, 1.868, 7.505], [-4.853, -0.937, 7.508], [-3.246, 1.867, 7.52], [-8.094, -0.938, 7.521], [-1.622, 2.814, 8.142], [-6.466, 0.003, 8.153], [-4.873, 2.805, 8.155], [-0.007, 5.599, 8.154], [-3.232, -0.009, 8.155], [-1.625, 2.81, 10.108], [-6.453, -0.007, 10.121], [-4.891, 2.794, 10.124], [-3.22, -0.022, 10.126], [-0.018, 5.587, 10.124], [-8.087, -0.936, 10.752], [-3.26, 1.868, 10.767], [-4.82, -0.951, 10.863], [-6.522, 1.851, 10.891], [-1.615, 4.652, 10.942], [-0.225, 0.482, 12.977], [-0.215, 3.327, 12.964], [-2.92, 0.484, 12.981], [-2.93, 3.323, 12.969], [-5.61, 0.487, 12.997], [-5.627, 3.288, 12.996], [-1.572, 1.894, 14.66], [-6.978, -0.917, 14.679], [-4.264, 1.889, 14.689], [-1.571, 4.699, 14.707], [-6.971, 1.891, 14.707], [-4.27, -0.917, 14.709], [-2.922, 0.49, 16.492], [-5.62, 0.486, 16.493], [-0.223, 3.287, 16.483], [-2.92, 3.285, 16.491], [-5.618, 3.292, 16.493], [-0.224, 0.492, 16.486], [-1.57, 4.695, 18.266], [-4.268, -0.917, 18.274], [-6.971, -0.917, 18.27], [-1.566, 1.887, 18.272], [-4.272, 1.889, 18.271], [-6.977, 1.891, 18.266], [-2.916, 0.491, 20.059], [-5.625, 0.49, 20.058], [-0.222, 3.293, 20.06], [-2.916, 3.288, 20.059], [-5.626, 3.285, 20.06], [-0.222, 0.486, 20.06], [-1.548, 4.696, 21.831], [-4.27, -0.914, 21.787], [-6.995, -0.914, 21.831], [-1.556, 1.886, 21.852], [-4.27, 1.885, 21.845], [-6.985, 1.887, 21.852]]}}, {"contact_face": "(100)", "contact_strains_percent": [-2.7, -3.3], "area_angstrom2": 36.3, "formula": "O36Pd16Zn55", "electron_barrier_eV": -0.12, "hole_barrier_eV": 2.62, "interface_energy_J_per_m2": 1.38, "rough_electron_barrier_at_the_opposite_face_eV": 0.16, "k_mesh": [6, 6, 1], "largest_force_eV_per_angstrom": 0.102, "relaxation_settled": true, "thickest_mixed_layer_angstrom": 0.0, "contact_atoms": 35, "contact_atoms_over_3.6_angstrom_from_the_semiconductors": 24, "structure_from_the_learned_potential": {"lattice_angstrom": [[6.478, 0.0, 0.0], [-3.239, 5.61, 0.0], [-0.802, 3.011, 37.124]], "species": ["Zn", "Zn", "Zn", "Zn", "Pd", "Pd", "Pd", "Pd", "Zn", "Zn", "Zn", "Zn", "O", "O", "O", "O", "Zn", "Zn", "Zn", "Zn", "O", "O", "O", "O", "Zn", "Zn", "Zn", "Zn", "O", "O", "O", "O", "Zn", "Zn", "Zn", "Zn", "O", "O", "O", "O", "Zn", "Zn", "Zn", "Zn", "O", "O", "O", "O", "Zn", "Zn", "Zn", "Zn", "O", "O", "O", "O", "Zn", "Zn", "Zn", "Zn", "O", "O", "O", "O", "Zn", "Zn", "Zn", "Zn", "Zn", "Zn", "O", "O", "O", "O", "Zn", "Zn", "Zn", "Zn", "O", "O", "O", "O", "Zn", "Zn", "Zn", "Zn", "Zn", "Pd", "Pd", "Pd", "Pd", "Zn", "Zn", "Zn", "Zn", "Pd", "Pd", "Pd", "Pd", "Zn", "Zn", "Zn", "Zn", "Pd", "Pd", "Pd", "Pd"], "cartesian_positions_angstrom": [[2.426, 0.093, -15.702], [-0.802, 2.899, -15.702], [2.437, 2.899, -15.702], [5.665, 0.094, -15.702], [4.048, 1.494, -14.181], [0.81, 1.494, -14.181], [0.813, 4.299, -14.181], [-2.427, 4.299, -14.181], [5.765, 0.096, -12.671], [2.337, 2.9, -12.672], [-0.902, 2.901, -12.672], [2.526, 0.096, -12.671], [-1.509, 2.814, -10.774], [6.37, 0.009, -10.772], [3.131, 0.009, -10.772], [1.73, 2.814, -10.774], [1.511, 4.666, -10.112], [-1.728, 4.666, -10.112], [0.111, 1.861, -10.112], [3.35, 1.861, -10.112], [0.03, 1.87, -8.158], [1.592, 4.675, -8.158], [-1.647, 4.675, -8.158], [3.269, 1.87, -8.158], [-1.59, 2.805, -7.506], [1.649, 2.805, -7.506], [3.211, 5.61, -7.506], [-0.028, 5.61, -7.506], [-0.007, 0.002, -5.543], [4.865, 2.806, -5.543], [-0.007, 5.612, -5.543], [1.626, 2.806, -5.543], [1.612, 4.675, -4.899], [3.245, 1.87, -4.898], [-1.626, 4.675, -4.899], [0.006, 1.87, -4.898], [1.619, 4.675, -2.929], [3.239, 1.87, -2.929], [-1.619, 4.675, -2.929], [0.0, 1.87, -2.929], [0.0, 0.0, -2.296], [4.858, 2.805, -2.296], [0.0, 5.61, -2.296], [1.619, 2.805, -2.296], [0.0, 0.0, -0.316], [4.858, 2.805, -0.316], [0.0, 5.61, -0.316], [1.619, 2.805, -0.316], [1.619, 4.675, 0.316], [3.239, 1.87, 0.316], [-1.619, 4.675, 0.316], [0.0, 1.87, 0.316], [1.619, 4.675, 2.296], [3.239, 1.87, 2.296], [-1.619, 4.675, 2.296], [0.0, 1.87, 2.296], [0.0, 0.0, 2.929], [4.858, 2.805, 2.929], [0.0, 5.61, 2.929], [1.619, 2.805, 2.929], [-0.006, 0.0, 4.928], [4.858, 2.803, 4.909], [0.004, 5.609, 4.926], [1.619, 2.807, 4.924], [1.617, 4.67, 5.534], [3.243, 1.874, 5.513], [-1.62, 4.666, 5.5], [-0.006, 1.876, 5.515], [1.62, 2.768, 8.105], [6.501, 0.012, 8.049], [-1.62, 4.65, 7.494], [3.254, 1.886, 7.515], [1.618, 4.661, 7.557], [-0.014, 1.886, 7.516], [3.211, 0.013, 8.055], [4.858, 2.808, 8.175], [1.613, 4.685, 10.458], [0.006, 1.786, 10.901], [-0.048, 5.624, 10.052], [-1.625, 2.822, 10.192], [1.62, 2.743, 10.146], [3.272, 5.622, 10.045], [3.23, 1.785, 10.914], [-1.631, 4.759, 10.833], [4.868, 0.315, 12.643], [-1.606, 2.954, 12.569], [1.616, 3.227, 12.53], [3.102, 1.68, 13.818], [3.382, 4.538, 13.83], [-0.124, 4.534, 13.837], [0.145, 1.679, 13.848], [1.63, 3.17, 15.366], [4.863, 0.299, 15.357], [-1.613, 3.052, 15.366], [1.631, 0.298, 15.43], [3.249, 1.706, 16.88], [0.007, 1.706, 16.877], [3.246, 4.503, 16.892], [0.008, 4.506, 16.896], [4.868, 0.302, 18.388], [1.627, 0.303, 18.396], [-1.609, 3.103, 18.393], [1.628, 3.103, 18.393], [3.248, 1.701, 19.89], [0.008, 1.701, 19.89], [3.247, 4.506, 19.893], [0.01, 4.507, 19.893]]}, "structure_relaxed_in_r2scan": {"lattice_angstrom": [[6.478, 0.0, 0.0], [-3.239, 5.61, 0.0], [-0.796, 3.022, 37.207]], "species": ["Zn", "Zn", "Zn", "Zn", "Pd", "Pd", "Pd", "Pd", "Zn", "Zn", "Zn", "Zn", "O", "O", "O", "O", "Zn", "Zn", "Zn", "Zn", "O", "O", "O", "O", "Zn", "Zn", "Zn", "Zn", "O", "O", "O", "O", "Zn", "Zn", "Zn", "Zn", "O", "O", "O", "O", "Zn", "Zn", "Zn", "Zn", "O", "O", "O", "O", "Zn", "Zn", "Zn", "Zn", "O", "O", "O", "O", "Zn", "Zn", "Zn", "Zn", "O", "O", "O", "O", "Zn", "Zn", "Zn", "Zn", "Zn", "Zn", "O", "O", "O", "O", "Zn", "Zn", "Zn", "Zn", "O", "O", "O", "O", "Zn", "Zn", "Zn", "Zn", "Zn", "Pd", "Pd", "Pd", "Pd", "Zn", "Zn", "Zn", "Zn", "Pd", "Pd", "Pd", "Pd", "Zn", "Zn", "Zn", "Zn", "Pd", "Pd", "Pd", "Pd"], "cartesian_positions_angstrom": [[2.428, 0.085, -15.696], [-0.802, 2.889, -15.692], [2.431, 2.888, -15.692], [5.659, 0.093, -15.698], [4.048, 1.493, -14.164], [0.81, 1.482, -14.16], [0.811, 4.292, -14.166], [-2.428, 4.293, -14.16], [5.773, 0.088, -12.66], [2.316, 2.886, -12.659], [-0.913, 2.889, -12.661], [2.547, 0.095, -12.658], [-1.483, 2.828, -10.728], [6.347, 0.021, -10.728], [3.11, 0.022, -10.725], [1.754, 2.826, -10.722], [1.489, 4.675, -10.108], [-1.749, 4.677, -10.108], [0.134, 1.87, -10.108], [3.374, 1.872, -10.108], [0.04, 1.874, -8.134], [1.584, 4.679, -8.133], [-1.655, 4.68, -8.133], [3.279, 1.875, -8.133], [-1.579, 2.811, -7.509], [1.659, 2.81, -7.51], [3.204, 5.615, -7.509], [-0.034, 5.616, -7.51], [-0.01, 0.004, -5.531], [4.868, 2.809, -5.531], [-0.011, 5.614, -5.532], [1.629, 2.809, -5.531], [1.609, 4.679, -4.907], [3.247, 1.874, -4.907], [-1.63, 4.679, -4.907], [0.009, 1.874, -4.907], [1.619, 4.675, -2.929], [3.239, 1.87, -2.929], [-1.619, 4.675, -2.929], [0.0, 1.87, -2.929], [0.0, 0.0, -2.296], [4.858, 2.805, -2.296], [0.0, 5.61, -2.296], [1.619, 2.805, -2.296], [0.0, 0.0, -0.316], [4.858, 2.805, -0.316], [0.0, 5.61, -0.316], [1.619, 2.805, -0.316], [1.619, 4.675, 0.316], [3.239, 1.87, 0.316], [-1.619, 4.675, 0.316], [0.0, 1.87, 0.316], [1.619, 4.675, 2.296], [3.239, 1.87, 2.296], [-1.619, 4.675, 2.296], [0.0, 1.87, 2.296], [0.0, 0.0, 2.929], [4.858, 2.805, 2.929], [0.0, 5.61, 2.929], [1.619, 2.805, 2.929], [-0.013, 0.002, 4.909], [4.853, 2.802, 4.892], [0.002, 5.611, 4.91], [1.613, 2.809, 4.907], [1.614, 4.671, 5.552], [3.237, 1.878, 5.522], [-1.626, 4.668, 5.505], [-0.01, 1.877, 5.524], [1.614, 2.767, 8.142], [6.501, 0.014, 8.085], [-1.627, 4.652, 7.476], [3.243, 1.887, 7.498], [1.612, 4.661, 7.55], [-0.02, 1.888, 7.502], [3.202, 0.015, 8.079], [4.85, 2.81, 8.196], [1.604, 4.684, 10.502], [-0.008, 1.79, 10.944], [-0.066, 5.622, 10.055], [-1.638, 2.812, 10.18], [1.615, 2.728, 10.152], [3.282, 5.62, 10.063], [3.231, 1.78, 10.954], [-1.627, 4.737, 10.871], [4.872, 0.313, 12.679], [-1.604, 2.963, 12.627], [1.621, 3.257, 12.589], [3.107, 1.686, 13.88], [3.385, 4.534, 13.921], [-0.117, 4.538, 13.913], [0.147, 1.684, 13.88], [1.632, 3.177, 15.427], [4.865, 0.294, 15.424], [-1.603, 3.057, 15.434], [1.63, 0.3, 15.484], [3.246, 1.712, 16.952], [0.016, 1.711, 16.95], [3.249, 4.506, 16.971], [0.012, 4.507, 16.974], [4.87, 0.314, 18.476], [1.63, 0.305, 18.486], [-1.603, 3.097, 18.491], [1.631, 3.111, 18.495], [3.252, 1.704, 20.002], [0.016, 1.704, 20.005], [3.25, 4.515, 20.003], [0.013, 4.511, 19.999]]}}], "notes_on_the_results": {"notes": ["at electron barriers under 0.37 eV the Fermi level is inside r²SCAN's own conduction band, whose electrons may hold the barrier up", "the search could add or remove atoms at the chemical potentials given, as if from a reservoir, and the interface energy includes what that gained; had the two crystals been their only source, with pure elements left over, the same cells would give 1.37 J/m², or less if those elements reacted in turn"]}, "run_times": ["structure search with the learned potential PET-MAD, 3 runs (107 to 189 atoms): 377 to 886 s each on 16 vCPUs (AMD EPYC).", "r²SCAN relaxation in our DFT code, 3 runs (107 to 189 atoms): 129 to 386 s each on 16 vCPUs (AMD EPYC, Intel Xeon).", "r²SCAN single point in our DFT code (189 atoms): 932 s on 16 vCPUs (AMD EPYC).", "r²SCAN single point in our DFT code, 2 runs (107 to 137 atoms): 176 to 431 s each on 16 vCPUs (AMD EPYC, Intel Xeon)."]}